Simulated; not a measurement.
{"formula": "GaTaO4", "space_group": "I4_1md", "property": "dielectric response", "method": {"name": "r²SCAN perturbation theory, at 0 K", "program": "dft", "known_error": "In our tests against measurements, in r²SCAN, electronic permittivities under 5, in transition metals' compounds, were typically 10% off (4 crystals), and static ones from 20 to 40 were 16% off (20, mostly measured at room temperature)."}, "notes": ["The indices and the reflectance, at normal incidence, hold well below the gap and above the vibrations, and the polarisability is by Clausius and Mossotti's relation. A single permittivity is a mean over directions, and the single index and the reflectance follow from the mean electronic permittivity. The principal indices are listed lowest first, and the birefringence is their spread.", "Tensors have x along a and y in the plane of a and b, and a Born tensor is that of the atom at its site's listed position, with a row for each direction of the field. An element's sites are numbered in the structure's order.", "The listed frequencies are harmonic, at Γ and transverse, with each degenerate set given once. Stability away from Γ wasn't calculated.", "The static permittivity is for a cell that keeps its shape, so it leaves out any part from a piezoelectric strain.", "The values leave out spin–orbit coupling.", "The remaining notes are on the crystal's structure and ground state.", "The gap in r²SCAN is typically 20 to 30% too narrow, by our tests."], "caution": "The crystal's structure or ground state is in some doubt; see the notes after the results.", "structure": {"cell": {"a": 6.56, "c": 6.051}, "sites": [["Ga", "4a", 0, 0, 0], ["Ta", "4a", 0, 0, 0.49], ["O", "8b", 0, 0.1956, 0.7513], ["O", "8b", 0, 0.2006, 0.2571]], "relaxed_in": "r²SCAN", "starting_structure": "a calculated one from the Alexandria database"}, "values": {"static_permittivity": 35.9, "electronic_permittivity": 4.7, "ionic_permittivity": 31.3, "refractive_index": 2.17, "principal_refractive_indices": [2.145, 2.145, 2.213], "birefringence": 0.068, "reflectance_below_the_gap": 0.136, "electronic_polarisability_Å3_per_formula_unit": 8.58, "static_permittivity_tensor": [[42.0, 0, 0], [0, 42.0, 0], [0, 0, 23.8]], "electronic_permittivity_tensor": [[4.6, 0, 0], [0, 4.6, 0], [0, 0, 4.9]], "born_charges_e": [{"site": "Ga", "mean": 3.73, "tensor": [[4.09, 0, 0], [0, 2.77, 0], [0, 0, 4.32]]}, {"site": "Ta", "mean": 6.85, "tensor": [[7.31, 0, 0], [0, 6.56, 0], [0, 0, 6.7]]}, {"site": "O1", "mean": -2.94, "tensor": [[-1.37, 0, 0], [0, -4.59, -0.61], [0, -0.53, -2.85]]}, {"site": "O2", "mean": -2.35, "tensor": [[-1.33, 0, 0], [0, -3.08, 0.83], [0, 0.7, -2.66]]}], "infrared_active_frequencies_cm-1": [85, 184, 210, 226, 291, 293, 316, 378, 400, 495, 521, 642, 648, 785], "permittivity_that_each_adds": [7.09, 4.49, 1.98, 9.15, 0.21, 4.19, 1.55, 0.0, 0.48, 1.64, 0.05, 0.35, 0.01, 0.06], "other_optical_frequencies_cm-1": [124, 145, 287, 297, 300, 439, 467, 537, 655, 869], "highest_polar_longitudinal_frequency_cm-1": 824}, "ground_state": {"method": "r²SCAN", "program": "dft", "energy_above_hull_meV_per_atom": 40, "magnetic_order": "none"}, "notes_on_the_results": {"notes": ["Of the 31.3 that the ions add to the mean permittivity, 9.15 comes from the vibration at 226 cm⁻¹ (kinetic energy 53% O and 42% Ga), 7.09 from that at 85 cm⁻¹ (46% Ta, 39% Ga and 15% O) and 4.49 from that at 184 cm⁻¹ (50% Ta, 26% Ga and 25% O). The polar vibrations' mean frequency, weighted by what each adds and taken over inverse squares, is 149 cm⁻¹.", "The lowest optical vibration's kinetic energy is 46% Ta, 39% Ga and 15% O, and the highest one's 100% O.", "The remaining notes are on the crystal's structure and ground state.", "The crystal lies 40 meV per atom above another structure of this formula, one built by analogy with a form of InTaO₄, in space group P2/c."]}, "run_times": {"this_property": ["r²SCAN DFPT Γ-point phonons, permittivity and Born charges with their ground state (12 atoms, 5×5×5 k-mesh, further k-points of its own for the field's response): 55 s on 16 vCPUs (Intel Xeon)."]}}